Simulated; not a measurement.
{"formula": "Ge2WF8", "space_group": "P-1", "property": "effective masses", "method": {"name": "r²SCAN+U+rVV10 without spin–orbit coupling or phonons, as the bare bands' conductivity masses, averaged over each edge's carriers at 300 K", "program": "The DFT code and BoltzTraP2 26.3.1"}, "notes": ["A carrier's mass is the harmonic mean over directions.", "The distance to the next band is the least at one k-point, among the states within 0.1 eV of the edge.", "Spin–orbit coupling on its heavy atoms can change the masses markedly.", "The moments are held in their order, which a real crystal may have lost at 300 K. Another order, even of nearly the same energy, can halve or double a heavy mass.", "Values are capped at 50 mₑ. A heavier mass is only rough, and the interpolation's noise can make it far too light.", "These masses can depend strongly on the U, and with the same U two codes differed by a quarter in one of our tests. Real carriers in such a crystal may hop as small polarons, which are left out.", "The remaining notes are on the crystal's structure and ground state.", "The magnetic orders were compared without spin–orbit coupling, which is strong on W, and can change which is lowest.", "r²SCAN+U+rVV10 can choose the wrong magnetic order, or give one to a crystal that really has none.", "With a U, an order of the d orbitals can distort a crystal far more than it really does."], "caution": "Some of these results are doubtful; see the notes after them.", "values": {"electron_mass_mₑ": 14, "electron_masses_by_direction_mₑ": {"at 16° from [101]": 5.8, "at 20° from [110]": 21, "at 12° from [1−1−1]": "over 50"}, "electron_mass_within_layers_mₑ": 12, "electron_density_of_states_mass_mₑ": 13, "effective_density_of_conduction_states_at_300_K_per_cm3": 1.1e+21, "distance_to_the_next_conduction_band_of_its_spin_eV": 0.89, "hole_mass_mₑ": 31, "hole_masses_by_direction_mₑ": {"at 12° from the normal to the ac plane": 14, "at 24° from the normal to the bc plane": 49, "at 18° from c": "over 50"}, "hole_mass_within_layers_mₑ": 27, "hole_density_of_states_mass_mₑ": 15, "effective_density_of_valence_states_at_300_K_per_cm3": 1.5e+21, "distance_to_the_next_valence_band_of_its_spin_eV": 0.51}, "structure": {"cell": {"a": 4.687, "b": 5.586, "c": 7.011, "alpha": 107.67, "beta": 103.78, "gamma": 100.91}, "sites": [["Ge", "2i", 0.1662, 0.6741, 0.3876], ["W", "1a", 0, 0, 0], ["F", "2i", 0.0533, 0.634, 0.8652], ["F", "2i", 0.1185, 0.1458, 0.7975], ["F", "2i", 0.1784, 0.3698, 0.522], ["F", "2i", 0.413, 0.1309, 0.1877]], "relaxed_in": "r²SCAN+U+rVV10 (U = 3 eV on W)", "starting_structure": "a calculated one from the Alexandria database"}, "ground_state": {"method": "r²SCAN+U+rVV10", "program": "dft", "energy_above_hull_meV_per_atom": 37, "magnetic_order": "antiferromagnetic", "kind_of_order_is_decided_in_this_method": false}, "notes_on_the_results": {"notes": ["Electrons: 5.81 mₑ at 16° from [101], 21.0 at 20° from [110] and 970 at 12° from [1−1−1], with a harmonic mean of 13.6. Within the layers the mass runs from 6.47 mₑ at 8° from [01−1] to 100 at 21° from [011], with a harmonic mean of 12.2, or 11.5 with the heavier counted as 50. Their density-of-states mass, with all bands and valleys, is 12.6 mₑ. At the edge's own wavevector, the next band of its spin lies 0.95 eV higher. Among the states within 0.1 eV of the edge, that vertical distance falls to about 0.89 eV.", "Holes: 13.6 mₑ at 12° from the normal to the ac plane, 49.2 at 24° from the normal to the bc plane and 480 at 18° from c, with a harmonic mean of 31.2. Within the layers the mass runs from 14.5 mₑ at 20° from the normal to the ac plane to 260 at 11° from c, with a harmonic mean of 27.4, or 22.4 with the heavier counted as 50. Their density-of-states mass, with all bands and valleys, is 15.1 mₑ. At the edge's own wavevector, the next band of its spin lies 0.59 eV lower. Among the states within 0.1 eV of the edge, that vertical distance falls to about 0.51 eV.", "The magnetic cell is twice as large as the crystal's primitive cell. That folds the bands, so the next band can be the same one, brought from another wavevector.", "The remaining notes are on the crystal's structure and ground state.", "The crystal's relaxation began in space group C2/m with 11 atoms in the primitive cell, and didn't keep that symmetry.", "The magnetic order is undecided, since the lowest states are too close to rank with confidence.", "The gap depends on the order: in r²SCAN+U+rVV10 and on the same k-points, another state, with a net moment of 2.0 μB per formula unit, has a gap that is 0.14 eV narrower.", "The gap in r²SCAN+U+rVV10 may be too narrow, but a U on Mo or W can also open a gap in a crystal that is really a metal."], "on_the_method": {"known_error": "We have no test on magnets or on bands as narrow as its electrons' and holes', whose masses depend strongly on the functional and the U, and whose real carriers often hop as small polarons."}}, "run_times": {"this_property": ["r²SCAN+U+rVV10 single point with band energies, 4 runs (22 atoms, 120 k-points, spin-polarised): from 35 s (bands at 106 k-points) to 57 s (bands at 320 k-points) on 16 vCPUs (AMD EPYC), summing to 3.3 min.", "BoltzTraP2, band interpolation and Boltzmann transport (22 atoms, 4 bands, 291 irreducible k-points): 5 s on 4 vCPUs (AMD EPYC).", "Together these used 53 vCPU-minutes."]}}